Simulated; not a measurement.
{"formula": "Ba2ZnWO6", "space_group": "Fm-3m", "property": "elastic stiffness", "method": {"name": "r²SCAN, from the stresses under strains of about 1% with the atoms relaxed, at 0 K", "program": "dft", "known_error": "In our tests of r²SCAN on semiconductors and insulators without moments, the bulk modulus was typically 6% from the measured one (167 crystals), and the shear modulus 4%, mostly too high (57)."}, "notes": ["The constants are the independent ones, in Voigt's notation.", "The first three moduli are a polycrystal's, as Hill's means of Reuss's and Voigt's bounds, and they give the sound speeds and the Debye temperature. The hydrostatic bulk modulus is a single crystal's, in the limit of zero pressure. The minimum conductivity is Cahill's estimate of what vibrations alone would carry in the same solid fully disordered, at high temperature, and isn't the crystal's.", "An elastically stable crystal can still have unstable vibrations.", "The values leave out spin–orbit coupling.", "The remaining notes are on the crystal's structure and ground state.", "In a wide-gap oxide of Ti, V, Nb, Ta, Mo or W, the gap in r²SCAN is typically 0 to 15% below the measured edge of absorption, by our tests."], "values": {"bulk_modulus_GPa": 143, "shear_modulus_GPa": 61.9, "young_modulus_GPa": 162, "poisson_ratio": 0.31, "elastically_stable": true, "elastic_constants_GPa": {"C11": 190, "C12": 119, "C44": 90.3}, "density_g_per_cm3": 7.67, "hydrostatic_bulk_modulus_GPa": 143, "bulk_modulus_bounds_GPa": [143, 143], "shear_modulus_bounds_GPa": [55.6, 68.3], "universal_anisotropy_index": 1.1, "bulk_over_shear_modulus": 2.3, "young_moduli_along_x_y_z_GPa": [97.7, 97.7, 97.7], "linear_compressibilities_along_x_y_z_per_TPa": [2.34, 2.34, 2.34], "longitudinal_sound_speed_km_per_s": 5.42, "transverse_sound_speed_km_per_s": 2.84, "mean_sound_speed_km_per_s": 3.18, "debye_temperature_K": 398, "minimum_lattice_thermal_conductivity_W_per_m_K": 1.1}, "structure": {"cell": {"a": 8.126}, "sites": [["Ba", "8c", 0.25, 0.25, 0.25], ["Zn", "4a", 0, 0, 0], ["W", "4b", 0.5, 0.5, 0.5], ["O", "24e", 0.2627, 0, 0]], "relaxed_in": "r²SCAN", "starting_structure": "a calculated one from the Materials Project"}, "ground_state": {"method": "r²SCAN", "program": "dft", "energy_above_hull_meV_per_atom": 0, "magnetic_order": "none"}, "run_times": {"this_property": ["r²SCAN relaxation in a fixed cell for the elastic constants, 3 runs (10 atoms, 5×5×5 k-mesh): from 7 s (1 step) to 62 s (6 steps) on 4 vCPUs (AMD EPYC), summing to 1.9 min."]}}